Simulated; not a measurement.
{"formula": "UCoAl4", "space_group": "P-62m", "property": "relaxed structure and formation energy", "method": {"name": "r²SCAN", "program": "dft", "known_error": "On compounds of Pa to Cm in our tests, with or without rVV10, it missed over 50 measured formation enthalpies by 0.07 to 0.08 eV per atom and 147 volumes by 2.2% on average."}, "notes": ["A learned potential took the relaxation's first steps, and DFT finished it. No distortion of lower symmetry was looked for, except any that an order of spins or orbitals brings, so the crystal may be unstable against one.", "The values with spin–orbit coupling rest on a further run, with no atom moved and the spins started along c. All the others leave it out. With Pa to Cm we haven't tested the coupling's effect on the formation energy, which can differ much between functionals.", "The hull is built from a list of measured and predicted phases of these elements, in the same method. Most of those were relaxed by a learned potential and then loosely by DFT, which in a few left the potential's cell as it was.", "In our tests the cohesive energies of 22 transition metals missed by 0.4 eV per atom on average, and a compound carries its elements' errors in proportion.", "In our tests the cohesive energies of Th to Cm missed by up to 1 eV per atom.", "The states at the Fermi level are averaged over about 0.1 eV.", "A label such as Co1 counts that element's sites, in the structure's order.", "Our list of phases has no other structure of this formula, so none was compared.", "r²SCAN puts the magnetic metals Cr, Fe and Co too low in energy beside many of their compounds, so one that has been made can seem unstable, most of all where that element is among its competing phases. In our tests, the formation energies of CoSb, Co₂P, Zr₂Co, HfCo₂, FeGe, FeSi and Cr₃Si lay about 0.1 to 0.2 eV per atom above measured ones, but those of Pt's alloys with Cr or Fe (CrPt₃, FePt, FePt₃ and Fe₃Pt) lay about as far below.", "A partly filled 5f shell has several states in r²SCAN, and a calculation can end in one that is up to 0.1 eV per atom above the lowest, with another gap and another ranking of the magnetic orders. In our tests, r²SCAN's volumes for metals with moments on uranium ran from 4% too small to 7% too large.", "The moments on uranium are the spins alone, without the orbital moment, which opposes the spin and is usually as large or larger. The real moments on uranium, and their order, may be quite different, and in many such metals they vanish.", "Uranium has no stable isotope, so this crystal is radioactive.", "DFT can miss strong correlation in the 5f bands of uranium, so the real states at the Fermi level may be quite different.", "r²SCAN can give a metal moments that are too large, or that the real one lacks, and can choose the wrong order."], "structure": {"cell": {"a": 9.13, "c": 4.103}, "sites": [["U", "3f", 0.4062, 0, 0], ["Co", "1a", 0, 0, 0], ["Co", "2c", "1/3", "2/3", 0], ["Al", "3f", 0.7446, 0, 0], ["Al", "3g", 0.1663, 0, 0.5], ["Al", "6k", 0.1845, 0.7039, 0.5]], "relaxed_in": "r²SCAN", "before_relaxation": {"source": "a measured one from the Crystallography Open Database", "space_group": "P-62m", "cell": {"a": 9.161, "c": 4.114}, "sites": [["U", "3f", 0.4052, 0, 0], ["Co", "1a", 0, 0, 0], ["Co", "2c", "1/3", "2/3", 0], ["Al", "3f", 0.742, 0, 0], ["Al", "3g", 0.1698, 0, 0.5], ["Al", "6k", 0.1831, 0.7036, 0.5]]}}, "values": {"formation_energy_eV_per_atom": -0.351, "energy_above_hull_meV_per_atom": 25, "cohesive_energy_eV_per_atom": 4.44, "band_gap_eV": 0.0, "states_at_fermi_level_per_eV_per_atom": 0.53, "unenhanced_sommerfeld_coefficient_mJ_per_K2_per_mol_of_atoms": 1.25, "density_g_per_cm3": 6.81, "volume_Å3_per_atom": 16.46, "magnetic_order": "antiferromagnetic", "kind_of_order_is_decided_in_this_method": true, "net_moment_μB_per_formula_unit": 0.0, "formation_energy_with_spin_orbit_eV_per_atom": -0.363, "band_gap_with_spin_orbit_eV": 0.0, "states_at_fermi_level_with_spin_orbit_per_eV_per_atom": 0.45, "dimensions_of_bonding": 3, "is_polar": false, "nearest_neighbours_Å": {"Co–Al": 2.33, "U–Co": 2.77}, "neighbours": {"U": "2 Co at 2.77 Å and 13 Al at 3.00 to 3.25 Å", "Co1": "9 Al (3 at 2.33 and 6 at 2.55 Å)", "Co2": "6 Al at 2.58 Å and 3 U at 2.77 Å", "Al1": "1 Co at 2.33 Å, 8 Al (4 at 2.79 and 4 at 2.90 Å) and 3 U (1 at 3.09 and 2 at 3.25 Å)", "Al2": "2 Co at 2.55 Å, 8 Al (2 at 2.63, 2 at 2.79 and 4 at 2.90 Å) and 2 U at 3.00 Å [distorted cuboctahedron]", "Al3": "2 Co at 2.58 Å, 6 Al (2 at 2.70, 3 at 2.79 and 1 at 2.92 Å) and 4 U (2 at 3.14 and 2 at 3.18 Å)"}, "lowest_mixture_of_other_formulas": [{"formula": "U4CoAl12", "space_group": "Im-3m", "share_of_atoms": 0.661, "formation_energy_eV_per_atom": -0.324, "structure_is_by_analogy": true}, {"formula": "CoAl", "space_group": "Pm-3m", "share_of_atoms": 0.189, "formation_energy_eV_per_atom": -0.537, "structure_is_from": "the Materials Project"}, {"formula": "U2Co6Al19", "space_group": "C2/m", "share_of_atoms": 0.15, "formation_energy_eV_per_atom": -0.394, "structure_is_from": "the Materials Project"}], "energy_above_that_mixture_meV_per_atom": 25}, "measured": ["Measured at an unlisted temperature: a = 9.161 Å and c = 4.114 Å (Acta Crystallographica C, 2003; COD 2013739). The relaxed volume is 0.9% smaller. In the measured cell, the relaxed fractional coordinates put every atom within 0.04 Å of its measured place.", "Measured: volume 16.61 Å³/atom (293 K, diffraction)."], "notes_on_the_results": {"notes": ["The formation energy is relative to α-U, ferromagnetic fcc Co (lower in r²SCAN than its usual form) and fcc Al.", "The relaxed crystal is itself among the listed phases, one from the Materials Project, and the Materials Project or the COD lists a sample in its space group."]}, "run_times": {"relaxation_and_ground_state": ["r²SCAN single point, 2 runs (18 atoms): 59 s (250 k-points, light settings) and 69 s (54 k-points, spin-polarised) on 4 vCPUs (AMD EPYC).", "r²SCAN single point, 18 runs (spin-polarised): from 33 s to 4.1 min (both of those: 18 atoms, 250 k-points, light settings) on 16 vCPUs (AMD EPYC), summing to 27 min.", "r²SCAN relaxation (18 atoms, 144 k-points, spin-polarised, 6 steps): 2.6 min on 16 vCPUs (AMD EPYC).", "r²SCAN single point with band energies (36 atoms, 6×6×6 k-mesh, bands at 58 k-points, spin-polarised): 5.4 min on 16 vCPUs (AMD EPYC).", "r²SCAN single point with density of states (36 atoms, 4×4×4 k-mesh, 8×8×8 k-mesh for the density of states, spin-polarised): 93 s on 16 vCPUs (AMD EPYC).", "r²SCAN+SOC single point with density of states (36 atoms, 4×4×4 k-mesh, 8×8×8 k-mesh for the density of states): 22 min on 16 vCPUs (AMD EPYC).", "Together these used 16 vCPU-hours."]}}